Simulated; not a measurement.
{"formula": "Cs3Li2GaMo4O16", "space_group": "I-42d", "property": "electric field gradients and quadrupole couplings", "method": {"name": "r²SCAN", "program": "dft", "known_error": "In our tests on 74 crystals, 83 quadrupole couplings of various elements lay typically 10% from the measured ones, and within 25% four times in five, though small ones can be far off."}, "notes": ["The gradients are for atoms at rest. Vzz is the tensor's principal value of largest size. A coupling is the size of eQVzz/h, for the isotope's tabulated quadrupole moment Q (Stone, IAEA, INDC(NDS)-0833, 2021). A site's number counts its element's sites in the structure's order.", "The remaining notes are on the crystal's structure and ground state.", "In a wide-gap oxide of Ti, V, Nb, Ta, Mo or W, the gap in r²SCAN is typically 0 to 15% below the measured edge of absorption, by our tests."], "structure": {"cell": {"a": 12.19, "c": 12.201}, "sites": [["Cs", "4a", 0, 0, 0], ["Cs", "8d", 0.3634, 0.25, 0.125], ["Li", "8d", 0.8757, 0.25, 0.125], ["Ga", "4b", 0, 0, 0.5], ["Mo", "16e", 0.0975, 0.1507, 0.2779], ["O", "16e", 0.0316, 0.6594, 0.0344], ["O", "16e", 0.071, 0.681, 0.4456], ["O", "16e", 0.084, 0.589, 0.6642], ["O", "16e", 0.1583, 0.2196, 0.9621]], "relaxed_in": "r²SCAN", "starting_structure": "a calculated one from the Materials Project"}, "values": {"sites": {"Cs1": {"Vzz_1e21_V_per_m2": -1.29, "asymmetry": 0.0, "isotope": "133Cs", "quadrupole_coupling_size_MHz": 0.107, "highest_NQR_line_MHz": 0.023}, "Cs2": {"Vzz_1e21_V_per_m2": 2.17, "asymmetry": 0.75, "isotope": "133Cs", "quadrupole_coupling_size_MHz": 0.18, "highest_NQR_line_MHz": 0.036}, "Li": {"Vzz_1e21_V_per_m2": 0.017, "asymmetry": 0.73, "isotope": "7Li", "quadrupole_coupling_size_MHz": 0.016, "highest_NQR_line_MHz": 0.009}, "Ga": {"Vzz_1e21_V_per_m2": -1.0, "asymmetry": 0.0, "Vzz_axis": "along c", "isotope": "69Ga", "quadrupole_coupling_size_MHz": 4.13, "highest_NQR_line_MHz": 2.06}, "Mo": {"Vzz_1e21_V_per_m2": 2.21, "asymmetry": 0.7, "isotope": "95Mo", "quadrupole_coupling_size_MHz": 1.17, "highest_NQR_line_MHz": 0.326}, "O1": {"Vzz_1e21_V_per_m2": -2.41, "asymmetry": 0.71, "isotope": "17O", "quadrupole_coupling_size_MHz": 1.49, "highest_NQR_line_MHz": 0.414}, "O2": {"Vzz_1e21_V_per_m2": -1.84, "asymmetry": 0.71, "isotope": "17O", "quadrupole_coupling_size_MHz": 1.14, "highest_NQR_line_MHz": 0.317}, "O3": {"Vzz_1e21_V_per_m2": 7.07, "asymmetry": 0.25, "isotope": "17O", "quadrupole_coupling_size_MHz": 4.38, "highest_NQR_line_MHz": 1.3}, "O4": {"Vzz_1e21_V_per_m2": -2.03, "asymmetry": 0.75, "isotope": "17O", "quadrupole_coupling_size_MHz": 1.25, "highest_NQR_line_MHz": 0.346}}}, "ground_state": {"method": "r²SCAN", "program": "dft", "energy_above_hull_meV_per_atom": 2, "magnetic_order": "none"}, "notes_on_the_results": {"notes": ["By Löwdin's projections, Ga's p orbital along the axis of Vzz holds 0.43 electrons, and the two across it 0.43 each on average. These counts move charge from anions to cations, so they compare only between sites with like neighbours, and to about 0.03 electron. In our tests an imbalance of under 0.2 electron followed the gradient poorly."]}, "run_times": {"this_property": ["r²SCAN single point with electric field gradients (52 atoms, 45 k-points): 30 s on 16 vCPUs (AMD EPYC).", "r²SCAN single point (52 atoms, 45 k-points): 47 s on 16 vCPUs (AMD EPYC).", "Together these used 21 vCPU-minutes."]}}